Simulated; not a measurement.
{"formula": "GaZrSbO6", "space_group": "P4_2nm", "property": "Bader charges", "method": {"name": "r²SCAN, with Bader's analysis of the density", "program": "our DFT code", "known_error": "In our tests on over 100 crystals, our DFT code's and VASP's mean charges of an element differed by 0.01 e in the median, and by about 0.3 e at most, in perchlorates, where our DFT code's match a calculation with all the electrons."}, "notes": ["A Bader charge is not an oxidation state: in a salt it's usually smaller, and in an alloy it also counts how the atoms share the space.", "Our own script averages the atoms' charges, and gives any maximum of the density on a bond between two like atoms of a non-metal or metalloid to those atoms.", "The values leave out spin–orbit coupling.", "The remaining notes are on the crystal's structure and ground state.", "The gap in r²SCAN is typically 20 to 30% too narrow, by our tests."], "values": {"mean_charges_e": {"Ga": 2.05, "Zr": 2.73, "Sb": 3.1, "O": -1.31}, "mean_basin_volumes_Å3": {"Ga": 7.2, "Zr": 9.9, "Sb": 8.9, "O": 12.9}}, "structure": {"cell": {"a": 4.706, "c": 9.338}, "sites": [["Ga", "2a", 0, 0, 0], ["Zr", "2a", 0, 0, 0.3316], ["Sb", "2a", 0, 0, 0.6668], ["O", "4c", 0.1866, 0.1866, 0.8327], ["O", "4c", 0.1992, 0.1992, 0.5075], ["O", "4c", 0.2007, 0.2007, 0.161]], "relaxed_in": "r²SCAN", "starting_structure": "a calculated one from the Alexandria database"}, "ground_state": {"method": "r²SCAN", "program": "our DFT code", "energy_above_hull_meV_per_atom": 49, "magnetic_order": "none"}, "run_times": {"this_property": ["Our DFT code, r²SCAN single point with Bader charges (18 atoms, 192 k-points): 32 s on 4 vCPUs (AMD EPYC)."]}}